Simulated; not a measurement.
{"formula": "C8H10N4OS2", "space_group": "P2_1", "property": "refractive index and optical absorption", "method": {"name": "r²SCAN+rVV10 by independent particles, moved to HSE06's gap, without excitons, local fields, phonons or spin–orbit coupling", "program": "dft", "known_error": "In our tests on three crystals of molecules or rare-gas atoms the refractive index was 6 to 9% too high, partly because their relaxed cells are denser than the measured ones."}, "notes": ["Local fields, which are strong in a molecule or a molecular ion, would lower the index most along its bonds, and can halve the birefringence, though they hardly changed a carbonate's.", "The onsets rest on HSE06's gap, which is too narrow in such crystals, and leave out excitons, which lower a real edge and so take back much of that error, or reverse it. In our two tests, that gap lay 0.3 and 0.4 eV above the measured edge of absorption.", "Coordinates of k are in the reciprocal axes of the conventional cell."], "caution": "The crystal's structure or ground state is in some doubt; see the notes after the results.", "values": {"refractive_index_at_long_wavelengths": 1.85, "electronic_permittivity": 3.43, "refractive_index_at_589_nm": 1.92, "refractive_index_at_589_nm_by_polarisation": {"at 3° from a": 1.7, "along b": 1.98, "nearly perpendicular to the ab plane": 2.06}, "birefringence_at_long_wavelengths": 0.295, "birefringence_at_589_nm": 0.357, "abbe_number": null, "onset_of_direct_absorption_at_1_per_μm_eV": 2.86, "onset_above_band_gap_eV": 0.52, "onset_of_direct_absorption_at_10_per_μm_eV": 4.21, "direct_absorption_at_589_nm_per_μm": 0, "efficiency_of_an_ideal_solar_cell_0.5_μm_thick_by_direct_absorption_percent": 6.1}, "structure": {"cell": {"a": 3.837, "b": 6.358, "c": 20.817, "beta": 92.53}, "sites": [["C", "2a", 0.0474, 0, 0.3065], ["C", "2a", 0.0836, 0.8593, 0.4182], ["C", "2a", 0.085, 0.5583, 0.8564], ["C", "2a", 0.1637, 0.8364, 0.354], ["C", "2a", 0.2375, 0.3247, 0.2102], ["C", "2a", 0.317, 0.5376, 0.4393], ["C", "2a", 0.4097, 0.5188, 0.3756], ["C", "2a", 0.4377, 0.2652, 0.9334], ["H", "2a", 0.0413, 0.5014, 0.5652], ["H", "2a", 0.0382, 0.4341, 0.2252], ["H", "2a", 0.3249, 0.8494, 0.2366], ["H", "2a", 0.2428, 0.2556, 0.9698], ["H", "2a", 0.3454, 0.3801, 0.1657], ["H", "2a", 0.4418, 0.3099, 0.2478], ["H", "2a", 0.3856, 0.8963, 0.0564], ["H", "2a", 0.3759, 0.4116, 0.4732], ["H", "2a", 0.4509, 0.8818, 0.6406], ["H", "2a", 0.4189, 0.6173, 0.0684], ["O", "2a", 0.1336, 0.6497, 0.6787], ["N", "2a", 0.0899, 0.1155, 0.199], ["N", "2a", 0.1514, 0.9658, 0.2461], ["N", "2a", 0.1598, 0.7085, 0.4612], ["N", "2a", 0.3337, 0.6688, 0.3327], ["S", "2a", 0.1457, 0.7204, 0.9178], ["S", "2a", 0.2312, 0.2945, 0.8549]], "relaxed_in": "r²SCAN+rVV10", "starting_structure": "a measured one from the Crystallography Open Database"}, "ground_state": {"method": "r²SCAN+rVV10", "program": "dft", "energy_above_hull_meV_per_atom": 255, "magnetic_order": "none"}, "notes_on_the_results": {"notes": ["Every transition is moved up by 0.81 eV, which makes the least direct gap 2.35 eV, as in HSE06. That is also its band gap.", "The transition across r²SCAN+rVV10's least direct gap, at the zone-boundary point k = (0, 0, 0.5), is forbidden or nearly so: its Kane energy 2|p|²/m is under 0.01 eV. The first transition at that point whose mean Kane energy is 1 eV or more lies 2.27 eV higher.", "Direct absorption that is under 1 per μm, but can still matter in a thick piece, begins at the least direct gap of 2.35 eV.", "Some polarisation reaches 1 per μm at 2.77 eV, and at 3.62 eV all of them do, a spread of 0.86 eV. The first polarisation lies at 14° from c and the last at 7° from a, 85° apart. In between, the strongest absorption falls back to 1.7 per μm, at 3.32 eV.", "Up to 9 eV, the mean ε₂, smoothed by 0.1 eV, has 5 peaks, of which the lowest in energy and the most prominent are 5.2 at 5.2 eV, 1.9 at 6.5 eV, 2.2 at 7.4 eV and 2.1 at 8.1 eV.", "The mean index rises by 0.0677 from 656 to 486 nm, for an Abbe number of 13.6, which doesn't count, since the crystal absorbs at or near those wavelengths.", "Sunlight (AM1.5G) offers 8.3 mA/cm² above the band gap of 2.35 eV, of which a film 500 nm thick on a mirror, with no reflection at its front, absorbs 3.3. With only the radiative loss of a perfect absorber with that gap, a film's efficiency would be 6.1%.", "The remaining notes are on the crystal's structure and ground state.", "Its volume ends 7% smaller and its cell's a ends 6% shorter than in the measured structure from which it began. The calculation leaves out thermal and zero-point expansion.", "In our tests on crystals of molecules, so narrow a gap in r²SCAN+rVV10 was typically 25 to 40% narrower than HSE06's, which may itself be too narrow."]}, "run_times": {"this_property": ["HSE06 single point with band energies (50 atoms, 18 k-points, bands at 6 k-points): 37 s on 16 vCPUs (AMD EPYC).", "r²SCAN+rVV10 single point with independent-particle optics (50 atoms, 30 k-points, 202 bands, k·p interpolation between the k-points): 30 s on 16 vCPUs (AMD EPYC).", "r²SCAN+rVV10 single point with independent-particle optics (50 atoms, 30 k-points, 1 k-point for the optics, 65 empty bands): 26 s on 16 vCPUs (AMD EPYC).", "Together these used 25 vCPU-minutes."]}}